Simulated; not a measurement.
{"formula": "TlSrVO4", "space_group": "P2_12_12_1", "property": "band gap", "method": {"name": "HSE06, without phonons or spin–orbit coupling, but for the values that name the coupling", "program": "dft"}, "notes": ["HSE06's band edges were sought on its k-mesh, at points where the ground state's bands lie at or near their edges, and where its own levels pointed to a narrower gap. So a place that symmetry doesn't fix is usually taken from those bands, and is only rough.", "The change that spin–orbit coupling makes to the gap is from HSE06 made self-consistent with it.", "Coordinates of k are in the reciprocal axes of the conventional cell."], "values": {"band_gap_eV": 4.3, "gap_type": "indirect", "valence_top_at": "near k = (0.33, 0, 0)", "conduction_bottom_at": "zone-boundary point k = (0, 0.5, 0)", "least_direct_gap_eV": 4.46, "least_direct_gap_at": "near k = (0, 0.33, 0)", "band_gap_with_spin_orbit_eV": 4.2, "least_direct_gap_with_spin_orbit_eV": 4.33}, "structure": {"cell": {"a": 5.863, "b": 7.572, "c": 10.01}, "sites": [["Tl", "4a", 0.0211, 0.0857, 0.422], ["Sr", "4a", 0.0234, 0.2508, 0.7949], ["V", "4a", 0.0155, 0.5319, 0.418], ["O", "4a", -0.001, 0.4486, 0.5776], ["O", "4a", 0.069, 0.7517, 0.4357], ["O", "4a", 0.238, 0.9923, 0.1643], ["O", "4a", 0.2459, 0.4504, 0.3329]], "relaxed_in": "r²SCAN", "starting_structure": "a measured one from the Crystallography Open Database"}, "ground_state": {"method": "r²SCAN", "program": "dft", "energy_above_hull_meV_per_atom": 0, "band_gap_eV": 3.45, "band_gap_with_spin_orbit_eV": 3.37, "magnetic_order": "none"}, "notes_on_the_results": {"on_the_method": {"known_error": "In our tests on 35 oxides of early transition metals to which it gave over 4 eV, HSE06's gap was always wider than the measured one, mostly an edge of absorption, by 1.0 eV on average."}}, "run_times": {"this_property": ["HSE06 single point with band energies, 2 runs (28 atoms): 43 s (12 k-points, bands at 2 k-points) and 1.8 min (18 k-points, bands at 8 k-points) on 16 vCPUs (AMD EPYC).", "HSE06+SOC single point with band energies (28 atoms, 12 k-points, bands at 2 k-points): 3.3 min on 32 vCPUs (AMD EPYC).", "Together these used 2.4 vCPU-hours."]}}